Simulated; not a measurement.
{"formula": "Fe3B2", "space_group": "Immm", "property": "relaxed structure and formation energy", "method": {"name": "r²SCAN", "program": "dft", "known_error": "On magnetic metals in our tests, it missed measured formation enthalpies by 0.08 eV per atom and volumes by 2% on average. Its competing phases and elements may have used any of our builds. Put on one zero, their energies agreed within 0.13 meV per atom in nine of ten, but about one magnetic run in fifty ended in another state."}, "notes": ["A learned potential took the relaxation's first steps, and DFT finished it. No distortion of lower symmetry was looked for, except any that an order of spins or orbitals brings, so the crystal may be unstable against one.", "The hull is built from a list of measured and predicted phases of these elements, in the same method. Most of those were relaxed by a learned potential and then loosely by DFT, which in a few left the potential's cell as it was.", "In our tests the cohesive energies of 22 transition metals missed by 0.4 eV per atom on average, and a compound carries its elements' errors in proportion.", "The states at the Fermi level are averaged over about 0.1 eV.", "A label such as Fe1 counts that element's sites, in the structure's order.", "The formation energy is relative to ferromagnetic bcc Fe and α-rhombohedral B.", "r²SCAN puts the magnetic metals Cr, Fe and Co too low in energy beside many of their compounds, so one that has been made can seem unstable, most of all where that element is among its competing phases. In our tests, the formation energies of CoSb, Co₂P, Zr₂Co, HfCo₂, FeGe, FeSi and Cr₃Si lay about 0.1 to 0.2 eV per atom above measured ones, but those of Pt's alloys with Cr or Fe (CrPt₃, FePt, FePt₃ and Fe₃Pt) lay about as far below.", "r²SCAN can give a metal moments that are too large, or that the real one lacks, and can choose the wrong order."], "values": {"formation_energy_eV_per_atom": -0.169, "energy_above_hull_meV_per_atom": 85, "cohesive_energy_eV_per_atom": 5.44, "band_gap_eV": 0.0, "states_at_fermi_level_per_eV_per_atom": 0.48, "unenhanced_sommerfeld_coefficient_mJ_per_K2_per_mol_of_atoms": 1.13, "density_g_per_cm3": 7.01, "volume_Å3_per_atom": 8.96, "magnetic_order": "ferromagnetic", "kind_of_order_is_decided_in_this_method": true, "net_moment_μB_per_formula_unit": 6.9, "dimensions_of_bonding": 3, "is_polar": false, "nearest_neighbours_Å": {"B–B": 1.73, "Fe–B": 2.07}, "neighbours": {"Fe1": "4 B at 2.07 Å and 8 Fe (4 at 2.43 and 4 at 2.65 Å)", "Fe2": "6 B (4 at 2.20 and 2 at 2.37 Å) and 9 Fe at 2.43 to 2.79 Å", "B": "1 B at 1.73 Å and 8 Fe (2 at 2.07, 4 at 2.20 and 2 at 2.37 Å)"}, "lowest_mixture_of_other_formulas": [{"formula": "Fe2B", "space_group": "I4/mcm", "share_of_atoms": 0.6, "formation_energy_eV_per_atom": -0.243, "structure_is_from": "the Materials Project"}, {"formula": "FeB", "space_group": "Cmcm", "share_of_atoms": 0.4, "formation_energy_eV_per_atom": -0.265, "structure_is_from": "the Materials Project"}], "energy_above_that_mixture_meV_per_atom": 83}, "structure": {"cell": {"a": 3.021, "b": 4.556, "c": 6.507}, "sites": [["Fe", "2a", 0, 0, 0], ["Fe", "4j", 0.5, 0, 0.2933], ["B", "4h", 0, 0.1898, 0.5]], "relaxed_in": "r²SCAN", "before_relaxation": {"source": "a calculated one from the Alexandria database", "space_group": "Immm", "cell": {"a": 2.954, "b": 4.534, "c": 6.6}, "sites": [["Fe", "2a", 0, 0, 0], ["Fe", "4j", 0.5, 0, 0.3002], ["B", "4h", 0, 0.1918, 0.5]]}}, "notes_on_the_results": {"notes": ["The crystal lies 85 meV per atom above another structure of this formula, one from OQMD in space group P4/mbm. That structure has a formation energy of −0.254 eV per atom and 8.9 Å³ per atom, and is listed with 10 atoms in its primitive cell. On its own mesh of k-points, that structure's gap is zero in r²SCAN."]}, "run_times": {"relaxation_and_ground_state": ["The learned potential PET-OMat, first guess at the structure, which DFT may not use (5 atoms): 11 s on 4 vCPUs (AMD EPYC).", "r²SCAN single point, 14 runs: from 7 s (5 atoms, 768 k-points, light settings) to 41 s (5 atoms, 2,048 k-points, spin-polarised) on 4 vCPUs (Intel Xeon), summing to 4.0 min.", "r²SCAN single point, 8 runs (spin-polarised): from 7 s (10 atoms, 384 k-points, light settings) to 32 s (10 atoms, 1,080 k-points) on 16 vCPUs (Intel Xeon), summing to 1.8 min.", "r²SCAN relaxation, 5 runs (spin-polarised): from 12 s (5 atoms, 864 k-points, 7 steps) to 26 s (10 atoms, 432 k-points, 8 steps) on 16 vCPUs (Intel Xeon), summing to 86 s.", "r²SCAN single point with band energies (5 atoms, 2,048 k-points, bands at 698 k-points, spin-polarised): 17 s on 16 vCPUs (Intel Xeon).", "Together these used 73 vCPU-minutes."]}}